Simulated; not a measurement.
{"formula": "FeSi", "space_group": "P2_13", "property": "a first look at the phonon spectrum and its stability", "method": {"name": "harmonic phonons in a learned potential, starting from the crystal as relaxed in r²SCAN", "program": "the learned potential PET-OMat", "settings": {"potential": "PET-OMat"}, "run_in": "PET-OMat", "by_quantity": ["standard entropy: PET-OMat, harmonic, on a structure that the potential relaxed and DFT didn't, at 298 K", "heat capacity: PET-OMat, harmonic, at constant volume, on a structure that the potential relaxed and DFT didn't, at 298 K", "highest phonon at Γ without LO–TO splitting: PET-OMat, harmonic, on a structure that the potential relaxed and DFT didn't"], "in_general": "The potential, and not DFT, relaxes the crystal. Force constants come from moving each atom in a supercell. A potential has no electric fields or spins, so the LO–TO splitting is missing. In PET-MAD, 14 of 217 non-magnetic crystals known at room temperature have imaginary modes, and nine in ten of the stable ones' entropies lie within 8% of measured ones (CRC Handbook; Robie and Hemingway, 1995). The potential gives the forces, and no DFT is run. Our own scripts relax the crystal, and find the force constants and frequencies at the calculated wavevectors. phonopy interpolates, and the scripts sum over its modes."}, "notes": ["Dispersion: every mode's frequency in cm⁻¹ along three lines from Γ, in the reciprocal axes of the conventional cell, up to the wave that doubles the primitive cell. A point with * is interpolated."], "structure": {"cell": {"a": 4.445}, "sites": [["Fe", "4a", 0.1109, 0.1109, 0.1109], ["Si", "4a", 0.4052, 0.4052, 0.4052]], "relaxed_in": "r²SCAN", "starting_structure": "a calculated one from the Materials Project"}, "values": {"has_no_imaginary_phonon_by_a_learned_potential": true, "lowest_optical_phonon_at_Γ_(negative_if_imaginary)_by_a_learned_potential_in_cm⁻¹": 208, "highest_phonon_at_Γ_without_the_LO_shift_by_a_learned_potential_in_cm⁻¹": 467, "lowest_phonon_among_the_waves_that_double_the_cell_(negative_if_imaginary)_by_a_learned_potential_in_cm⁻¹": 156, "most_imaginary_phonon_(negative_or_0_if_there_is_none)_by_a_learned_potential_in_cm⁻¹": 0, "top_of_the_phonon_spectrum_by_a_learned_potential_in_cm⁻¹": 476, "mean_phonon_frequency_by_a_learned_potential_in_cm⁻¹": 295, "ratio_of_the_lowest_phonon_gap's_upper_edge_to_its_lower_(1_if_there_is_no_gap)_by_a_learned_potential": 1.07, "zero-point_energy_by_a_learned_potential_in_meV_per_atom": 54.8, "vibrational_entropy_at_298_K_by_a_learned_potential_in_J/(K·mol_of_atoms)": 19.7, "harmonic_heat_capacity_at_298_K_by_a_learned_potential_in_J/(K·mol_of_atoms)": 20.9}, "notes_on_the_results": {"notes": ["Harmonic phonons in the learned potential PET-OMat, which learned PBE, from moving each atom in a supercell at least 15 Å across. The potential itself relaxed the crystal, to 10.99 Å³ per atom, and every value here is for that structure, which DFT didn't relax. PET-OMat takes no spins as input, and learned mostly from parallel ones.", "Stability: no mode is imaginary at the wavevectors that were calculated, and the interpolation finds none between them, though it can miss a weak instability to a uniform strain.", "At Γ the optical modes are at 208 (×2), 229, 231 (×3), 281 (×3), 332 (×3), 340 (×2), 352 (×3), 403 and 467 (×3) cm⁻¹. The whole spectrum's top is 476 cm⁻¹.", "On the zone's boundary, where a wave doubles the cell, the lowest mode at each point is 156 cm⁻¹ at X, 181 cm⁻¹ at M and 197 cm⁻¹ at R. The softest has 66% of its kinetic energy on Fe and 34% on Si, and moves the atoms mostly across the wavevector.", "Branches, with each element's share of their kinetic energy: 20 from 0 to 376 cm⁻¹ (56% Fe, 44% Si); 4 from 403 to 476 cm⁻¹ (82% Si, 18% Fe). The gap between them is 27 cm⁻¹ wide, and the frequency of its upper edge is 1.07 times that of its lower edge.", "The mean frequency is 295 cm⁻¹. By element it is 258 for Fe and 332 for Si. At 298 K the root-mean-square displacement along one axis is 0.055 Å for Fe and 0.063 Å for Si.", "The zero-point energy is 54.8 meV per atom, and the vibrational free energy, with it, is 30 meV per atom at 298 K, −59 at 600 K and −234 at 1000 K. At 298 K the entropy is 19.7 and the heat capacity at constant volume 20.9 J/(K·mol of atoms), which is 84% of 3R. These leave out anharmonicity, thermal expansion and any part of the electrons or spins.", "Along (ζ, 0, 0), ζ = 0: 0 (×3), 208 (×2), 229, 231 (×3), 281 (×3), 332 (×3), 340 (×2), 352 (×3), 403, 467 (×3); ζ = 1/8*: 45, 46, 71, 206, 213, 223, 231, 232, 234, 273, 274, 281, 328, 330, 331, 334, 343, 348, 355, 357, 408, 464, 468, 470; ζ = 1/4*: 88, 90, 136, 198, 213, 224, 232, 234, 236, 259, 264, 276, 316, 320, 322, 338, 340, 346, 360, 363, 419, 459, 471, 473; ζ = 3/8*: 126, 131, 176, 195, 197, 228, 229, 235, 242, 252, 257, 274, 300, 302, 318, 328, 344, 347, 366, 367, 430, 451, 474, 475; ζ = 1/2: 156 (×2), 167 (×2), 220 (×2), 235 (×2), 244 (×2), 270 (×2), 289 (×2), 320 (×2), 346 (×2), 368 (×2), 442 (×2), 476 (×2).", "Along (ζ, ζ, 0), ζ = 0: as above; ζ = 1/8*: 57, 64, 103, 208, 213, 221, 230, 233, 237, 266, 269, 280, 323, 329, 331, 334, 338, 349, 355, 361, 412, 463, 469, 471; ζ = 1/4: 110, 123, 186, 204, 212, 214, 229, 239, 246, 248, 250, 273, 303, 316, 321, 329, 333, 344, 364, 371, 428, 458, 470, 472; ζ = 3/8*: 154, 172, 189, 204, 209, 219, 228, 232, 241, 246, 269, 278, 289, 305, 309, 318, 329, 335, 372, 375, 442, 453, 468, 470; ζ = 1/2: 181 (×2), 198 (×2), 214 (×2), 220 (×2), 241 (×2), 283 (×2), 301 (×2), 304 (×2), 329 (×2), 376 (×2), 450 (×2), 467 (×2).", "Along (ζ, ζ, ζ), ζ = 0: as above; ζ = 1/8*: 72, 72, 126, 210, 212, 219, 230, 232, 239, 260, 266, 278, 321, 327, 330, 333, 333, 352, 354, 364, 415, 462, 469, 471; ζ = 1/4*: 134, 135, 205, 206, 215, 219, 227, 239, 240, 243, 256, 269, 305, 314, 318, 318, 319, 352, 364, 374, 434, 457, 468, 471; ζ = 3/8*: 177, 179, 201, 201, 204, 209, 210, 221, 258, 262, 279, 285, 296, 298, 302, 305, 334, 347, 368, 373, 448, 454, 464, 466; ζ = 1/2: 197 (×4), 201 (×4), 283 (×4), 290 (×4), 359 (×4), 458 (×4)."]}, "run_times": {"this_calculation": ["The learned potential PET-OMat, relaxation, and finite-displacement phonons in a supercell (256 atoms, 48 displacements): 25 s on 4 vCPUs (Intel Xeon).", "phonopy, phonon spectrum and thermal properties from given force constants (8 atoms): 2 s on 4 vCPUs (AMD EPYC).", "phonopy, phonon dispersion from given force constants (8 atoms): 2 s on 4 vCPUs (AMD EPYC).", "Together these used 1.9 vCPU-minutes."]}}